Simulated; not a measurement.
{"formula": "NaAl(SO4)2", "space_group": "C2/m", "property": "effective masses", "method": {"name": "r²SCAN without spin–orbit coupling or phonons, as the bare bands' conductivity masses, averaged over each edge's carriers at 300 K", "program": "The DFT code and BoltzTraP2 26.3.1", "known_error": "In our tests against HSE06 with spin–orbit coupling, r²SCAN's mean masses were 8% off for the electrons of 12 semiconductors and 13% off for the holes of nine, which were mostly too light."}, "notes": ["A carrier's mass is the harmonic mean over directions.", "The distance to the next band is the least at one k-point, among the states within 0.1 eV of the edge.", "Coordinates of k are in the reciprocal axes of the conventional cell.", "The remaining notes are on the crystal's structure and ground state.", "The gap in r²SCAN is typically 20 to 30% too narrow, by our tests."], "caution": "The crystal's structure or ground state is in some doubt; see the notes after the results.", "structure": {"cell": {"a": 7.862, "b": 5.042, "c": 7.038, "beta": 92.43}, "sites": [["Na", "2a", 0, 0, 0], ["Al", "2c", 0, 0, 0.5], ["S", "4i", 0.3611, 0, 0.716], ["O", "4i", 0.2308, 0, 0.559], ["O", "4i", 0.2936, 0, 0.9027], ["O", "8j", 0.0295, 0.2605, 0.3074]], "relaxed_in": "r²SCAN", "starting_structure": "a calculated one from the Materials Project"}, "values": {"electron_mass_mₑ": 0.54, "electron_masses_by_direction_mₑ": {"along b": 0.48, "at 13° from the normal to the bc plane": 0.57, "at 13° from c": 0.58}, "electron_density_of_states_mass_mₑ": 0.53, "effective_density_of_conduction_states_at_300_K_per_cm3": 9.8e+18, "conduction_bottom_at": "Γ", "distance_to_the_next_conduction_band_eV": 1.56, "hole_mass_mₑ": 2.2, "hole_masses_by_direction_mₑ": {"at 31° from c": 1.5, "along b": 1.5, "at 31° from the normal to the bc plane": 22}, "hole_density_of_states_mass_mₑ": 3.3, "effective_density_of_valence_states_at_300_K_per_cm3": 1.5e+20, "valence_top_at": "zone-boundary point k = (1, 0, 0)", "distance_to_the_next_valence_band_eV": 0.27}, "ground_state": {"method": "r²SCAN", "program": "dft", "energy_above_hull_meV_per_atom": 0, "magnetic_order": "none"}, "notes_on_the_results": {"notes": ["The remaining notes are on the crystal's structure and ground state.", "Learned potentials relaxed some other structures of this formula and put them higher, and DFT didn't calculate them, so one may still be lower."]}, "run_times": {"this_property": ["r²SCAN single point with band energies (12 atoms, 75 k-points, bands at 113 k-points): 10 s on 4 vCPUs (AMD EPYC).", "r²SCAN single point with band energies, 4 runs (12 atoms, 75 k-points): from 6 s (bands at 256 k-points) to 13 s (bands at 320 k-points) on 16 vCPUs, summing to 32 s.", "BoltzTraP2, band interpolation and Boltzmann transport (12 atoms, 3 bands, 624 irreducible k-points): 8 s on 4 vCPUs (AMD EPYC).", "Together these used 9.7 vCPU-minutes."]}}